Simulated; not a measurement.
{"fragment": "Al(dmap)(CH3)2", "formula": "AlC7H18NO", "abbreviations": {"dmap": "1-dimethylamino-2-propoxide, C5H12NO"}, "face": "θ-CuAl₂(101)", "about": "Part of a network of reactions for the thermal atomic layer deposition of CuAl2 on itself. The slab was cut from the crystal at rev-vdW-DF2's lattice (a = 6.044, c = 4.870 Å), and is 6.3 Å thick, with its lowest 42% of atoms held and Al and Cu outermost. In rev-vdW-DF2 its surface energy is 20% above that of the lowest face that was tried, (001), at chemical potentials midway between those of the film's equilibria with its two neighbouring solids. In rev-vdW-DF2's tests of this slab with Cl, CO and an adatom, a finer k-mesh than the energies' moved an energy of adsorption by up to 0.03 eV (2.5%), a wider cell (where the site was the same) by 0.01 eV (1.1%), and more held layers by 0.11 eV (10.4%), where the percentages are of those energies' mean size. By rev-vdW-DF2's static energies this ending would take up more Al even at the film's Al-poor limit, so a lone fragment here binds to a face that would probably be partly covered. The film is taken to be this form of the crystal, though it may grow in another, or be amorphous.", "method": "Plane-wave PAW DFT. rev-vdW-DF2 made the structures and vibrations, from starts that learned potentials proposed, and r²SCAN+rVV10, optB88-vdW and RPBE are single points on those structures. optB88-vdW is close kin to rev-vdW-DF2, so their agreement shows little, and RPBE has no dispersion, so it binds large fragments too weakly. A star marks what is adsorbed. Each fragment is alone in its cell on a clean face, where a film that grows is crowded and rough. Energies are electronic, with no zero-point energy unless they say so. The slab is Al64Cu32, with its lowest 40 atoms held, in a cell of 1.88 nm² by 25 Å, with a dipole correction. Its k-mesh is 2×2 shifted for structures and 2×2 shifted for energies, which are extrapolated from a Gaussian smearing of 0.2 eV. Each energy had a search for lower electronic states. rev-vdW-DF2's also tested for a magnet, and the other methods have spin only where it found one. Free molecules and solids were relaxed in rev-vdW-DF2 too, in cells and meshes of their own, and each method has one cutoff for them and the slab. Atoms count as bonded within 1.22 times the sum of their covalent radii plus 0.1 Å, and hollows of different stacking aren't told apart. Wavenumbers are with the slab held still, so by the reduced mass the stretch of a bond to one of its atoms is too low, by up to about half where that atom is much the lighter.", "search": "The learned potential PET-MAD relaxed 112 starts, which were made by docking it at random sites. It then tried 96 changes to the lowest. Another learned potential relaxed 144 more starts. DFT relaxed 4 of the proposed structures.", "known_errors": ["Against 9 binding energies of H, O and small molecules on Ru, Rh and Ir, derived from measurements, the mean absolute error was 0.33 eV (29% of the mean size) in rev-vdW-DF2, 0.49 (43%) in r²SCAN+rVV10, 0.33 (29%) in optB88-vdW and 0.29 (25%) in RPBE. In rev-vdW-DF2, all of them were too strong. RPBE's error is mostly that of NH₃ and two alkanes, which it binds too weakly or not at all. In rev-vdW-DF2, 7 differences between them of over 0.2 eV (0.61 on average) were 25% off, and 100% had the right sign. So rev-vdW-DF2 missed our pass mark (0.2 eV and 25%, with differences under 50% off and 85% right in sign). Trends between faces are barely tested. No measured case had a halogen, a precursor or a large ligand, or was on Mo or a compound.", "In all 26 whole reactions that were checked against tabulated enthalpies (of metal halides, carbonyls and RuO₄), all four methods put the way from the gaseous precursor to the film too far uphill, by a mean 1.6 to 1.9 eV a molecule (47% to 57% of the mean size). Their spread doesn't show this error, and how it's shared among the steps is unknown.", "A random 75 early fragments were searched again, about three times as hard and from another seed. In rev-vdW-DF2 that found a state over 0.1 eV lower (3% of a mean formation energy) in 6 of them, by at most 0.8 eV. The larger ones among them had had about 50 to 65 starts on PET-MAD, where later ones have 112."], "first_starts_that_became_something_else_on_PET-MAD": {"Al(dmap)(CH3)* + CH3*": 24, "Al(dmap)* + 2 CH3*": 1}, "adsorption_energy_eV": {"reaction": "Al(dmap)(CH3)2(g) → Al(dmap)(CH3)2*", "rev-vdW-DF2": -1.46, "r²SCAN+rVV10": -1.68, "optB88-vdW": -1.6, "RPBE": -0.19, "range": "1.49 eV, 121% of their mean size (0.22 eV without RPBE)", "signs": "agree"}, "formation_energy_eV": {"reaction": "Al(solid) + 7 CH4(g) + H2O(g) + NH3(g) → Al(dmap)(CH3)2* + 7.5 H2(g)", "rev-vdW-DF2": 2.75, "r²SCAN+rVV10": 3.11, "optB88-vdW": 2.31, "RPBE": 5.62, "range": "3.31 eV, 96% of their mean size (0.80 eV without RPBE)", "signs": "agree"}, "desorption": {"about": "Whole, by detailed balance with an ideal gas, assuming that every collision sticks with no barrier, on 15 sites a nm². It may react sooner. The adsorbate's atoms vibrate harmonically on a rigid slab, with imaginary modes and those under 50 cm⁻¹ raised to that, which understates the entropy of what is loosely bound.", "°C": [200, 300, 400], "rev-vdW-DF2_zero_point_change_on_adsorbing_eV": 0.03, "free_energy_of_adsorption_at_10_Pa_eV": {"rev-vdW-DF2": [-0.05, 0.23, 0.5], "r²SCAN+rVV10": [-0.26, 0.02, 0.29], "optB88-vdW": [-0.18, 0.1, 0.37]}, "log10_rate_constant_per_s": {"rev-vdW-DF2": [3.2, 5.8, 7.5], "r²SCAN+rVV10": [1.0, 3.9, 5.9], "optB88-vdW": [1.8, 4.6, 6.5], "range": [2.2, 1.9, 1.6]}, "unbound_at_this_structure_or_too_weakly_bound_for_a_rate_in": ["RPBE"]}, "in_rev-vdW-DF2": {"bonded": "O to 1 Al", "bonds_to_the_slab_Å": {"O16–Al(s)": [1.89]}, "own_bonds_Å": {"Al1–C2": 1.96, "Al1–C6": 1.97, "C10–C14": 1.51, "Al1–O16": 1.88, "C14–O16": 1.47, "C14–C17": 1.54, "Al1–N20": 2.07, "C17–N20": 1.48, "N20–C21": 1.49, "N20–C25": 1.48}, "bader_charge_e": -0.19, "bader_charges_e": {"Al1": 2.34, "C2": -0.74, "C6": -0.71, "C10": 0.01, "C14": 0.42, "O16": -1.43, "C17": 0.29, "N20": -1.11, "C21": 0.28, "C25": 0.3}, "work_function_eV": {"clean": 4.58, "with_it": 3.41}, "largest_move_of_a_slab_atom_Å": 0.1, "wavenumbers_cm-1": "29 38 41 57 66 79 107 126 136 149 159 167 195 207 216 241 251 261 275 301 347 376 420 470 481 511 577 581 605 646 671 688 704 797 828 905 913 993 1008 1022 1072 1084 1112 1166 1172 1179 1196 1233 1264 1304 1330 1352 1361 1388 1389 1399 1401 1407 1419 1422 1432 1435 1437 1452 1456 1459 2865 2889 2917 2918 2925 2927 2931 2961 2981 2988 2989 2991 2994 3009 3010 3012 3045 3047", "poses_and_their_eV_above_it_on_the_structures_mesh": [["O to 1 Al", 0.0], ["O to 1 Al", 0.03], ["O to 1 Al", 0.09]], "structure_Å": "Al1 0.00 0.00 3.01; C2 -1.78 0.76 2.67; H3 -2.47 0.13 2.08; H4 -2.27 0.94 3.64; H5 -1.71 1.73 2.16; C6 1.30 1.05 4.05; H7 2.09 0.47 4.55; H8 1.81 1.75 3.37; H9 0.80 1.67 4.82; C10 3.00 -2.26 2.76; H11 3.45 -2.26 1.76; H12 3.29 -1.33 3.27; H13 3.41 -3.12 3.31; C14 1.49 -2.37 2.68; H15 1.20 -3.28 2.11; O16 0.93 -1.23 1.93; C17 0.86 -2.39 4.08; H18 0.76 -3.43 4.44; H19 1.51 -1.85 4.79; N20 -0.45 -1.71 4.09; C21 -1.47 -2.53 3.39; H22 -1.60 -3.50 3.91; H23 -1.16 -2.73 2.35; H24 -2.43 -1.99 3.37; C25 -0.89 -1.43 5.47; H26 -0.15 -0.79 5.97; H27 -1.02 -2.36 6.04; H28 -1.86 -0.90 5.44; Al(s) 0.81 -1.15 0.05"}, "run_times": ["a search for a fragment's poses with the learned potential PET-MAD (124 atoms): 1,306 s on 16 vCPUs (Intel Xeon).", "relaxations with a learned potential, and not DFT (124 atoms): 40 s on one shared H100.", "rev-vdW-DF2 relaxation of a slab, 5 runs (96 to 124 atoms): 142 to 341 s each on 16 vCPUs (AMD EPYC, Intel Xeon).", "rev-vdW-DF2 single point on a slab, with a search for lower electronic states, 3 runs (96 to 124 atoms): 40 to 200 s each on 16 vCPUs (AMD EPYC, Intel Xeon).", "r²SCAN+rVV10 single point on a slab, with a search for lower electronic states, 2 runs (96 to 124 atoms): 136 to 270 s each on 16 vCPUs (Intel Xeon).", "optB88-vdW single point on a slab, with a search for lower electronic states, 2 runs (96 to 124 atoms): 31 to 47 s each on 16 vCPUs (AMD EPYC).", "RPBE single point on a slab, with a search for lower electronic states, 2 runs (96 to 124 atoms): 27 to 41 s each on 16 vCPUs (AMD EPYC).", "rev-vdW-DF2 force constants of an adsorbate by finite differences in the DFT code, 5 runs (124 atoms): 626 to 3,134 s each on 16 vCPUs (AMD EPYC, Intel Xeon)."]}